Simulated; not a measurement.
{"material": "amorphous SiO₂/largely crystalline HfO₂ with an oxide layer of 50% Ga and 50% Li", "family": "dipole layers between amorphous silica and largely crystalline hafnia", "design": {"dopant": "Li", "codopant": "Ga", "share": 50}, "added_cations_1e14_per_cm2": {"Ga": 3.63, "Li": 3.63}, "method": "Learned potentials made this structure. NEP89 quenched the two films, and PET-MAD relaxed them, and then, with every mass set to 25 u, melted the middle of the stack at 5000 K, held it at 3200 K for 4.5 ps, cooled it to 1400 K in 9 ps and then to 100 K, and relaxed it. r²SCAN at 500 eV (PAW, Γ point, dipole correction) then relaxed it for up to 12 steps, towards 0.12 eV/Å. Atoms tagged 0 stayed where the potentials put them, and those tagged 2 moved as one body. The undoped stacks' and crystalline oxides' values were calculated beforehand in the DFT code, with the same PAW files. A threshold shift is the vacuum step of a blank, which is the same stack with a layer of HfO₂, less this stack's.", "check_against_measurements": "This method missed its check: for six elements, differences between mean shifts were 0.32 V off, where 0.25 was allowed and predicting no change gives 0.44. That supports a large change's direction, and not its size. The other quantities are unchecked. No measured shift was compared for Ga. No measured shift was compared for Li.", "limits": "There is no silicon channel, gate metal or fixed charge, and the layer was put at the interface by hand. The potentials have no explicit long-range electrostatics. PET-MAD's energies favour large dipoles more than r²SCAN's do, so it probably exaggerates differences between layers. The slab's free faces can set its gap. The melt's height is fixed by an assumed volume for each oxide, which the added thickness mostly repeats.", "note": "This is one small glass. Its step scatters from glass to glass by 0.6 to 1.2 V, depending on the layer, so only the mean of many is a prediction. A state's shares are as the DFT code divides it among the atoms, and another division would give other shares.", "zero_of_the_shifts": "The blank only adds HfO₂ to HfO₂, which should shift nothing, yet its vacuum step lies 0.26 ± 0.05 V from that of the stack with no layer, for an unknown cause. So the zero of these shifts is unsure by about that much, and those from the blank were mostly more negative than the measured ones.", "threshold_shift_of_all_cells_V": {"mean": -0.603, "standard_error": 0.082, "cells": 127, "mean_from_the_stack_with_no_layer": -0.336}, "r2SCAN": {"vacuum_step_hafnia_less_silica_eV": 1.192, "slab_gap_eV": 2.597, "highest_filled_state_shares": {"O": 0.95, "Si": 0.0, "Hf": 0.05, "Li": 0.0, "Ga": 0.01}, "lowest_empty_state_shares": {"O": 0.55, "Si": 0.09, "Hf": 0.13, "Li": 0.02, "Ga": 0.2}, "threshold_shift_V": -1.94, "largest_force_left_eV_per_angstrom": 0.107, "dopants": {"Ga": {"effective_coordination_number": 4.69, "oxygen_bond_angstrom": 1.895, "share_of_its_oxygens_on_Si": 0.39, "share_of_its_oxygens_on_Hf": 0.61}, "Li": {"effective_coordination_number": 3.08, "oxygen_bond_angstrom": 1.971, "share_of_its_oxygens_on_Si": 0.71, "share_of_its_oxygens_on_Hf": 0.43}}, "Si_O_Si_bridges": 42, "oxygens_on_one_Si": 12, "O_O_bonds": 0}, "structure_from_the_learned_potentials": {"cell_angstrom": [10.5, 10.5, 28.0], "elements": "O Si Si O Si Si O O O O O O O O Si Si O Si O O Si O Si O O O O O O O O O Si Si Si Si O Si O O O O O O O O O Si Si Si O O Si O Si Si Si O O Si O Si O O O O O O O O Si O O O O Hf O Hf Hf O O Hf O O Hf O O O O O O O O O Hf O O O O Hf Hf O Hf Hf Hf O O Hf O Hf O O Hf Hf Hf O Hf O Hf Hf O Hf O O O O O O O O O O O O Hf O O Hf O O Hf Hf O O O Li O Ga Ga O Li O O O Li Li Ga O Ga O", "tags": "0011110101001001111010101000011110000011100111111000010001011110000010012121122121112112222211121212122112222122222112121111111221211112222112121111111111111111", "positions_angstrom": [[3.792, 8.636, 7.81], [7.759, 6.128, 6.077], [9.922, 1.072, 9.582], [5.178, 8.595, 12.882], [0.005, 8.707, 9.051], [1.92, 0.494, 11.466], [2.529, 9.743, 5.881], [3.827, 5.357, 9.924], [0.84, 8.974, 7.684], [9.526, 7.447, 8.93], [9.82, 1.981, 8.212], [0.315, 0.647, 6.192], [1.143, 8.466, 10.115], [5.934, 2.507, 5.786], [5.158, 8.145, 8.551], [5.619, 8.733, 14.474], [5.324, 1.509, 12.835], [3.166, 1.294, 9.192], [1.229, 4.384, 10.762], [5.305, 6.587, 8.169], [9.141, 2.265, 12.313], [7.894, 6.068, 7.688], [3.844, 5.712, 11.53], [7.062, 10.428, 5.741], [5.898, 2.784, 10.303], [6.581, 5.103, 5.629], [7.075, 1.338, 7.939], [5.059, 8.904, 5.503], [7.426, 7.683, 5.668], [5.348, 8.342, 10.152], [3.476, 4.212, 12.099], [6.572, 0.567, 10.494], [5.701, 1.346, 14.476], [0.003, 4.905, 6.216], [1.467, 10.311, 6.966], [2.9, 5.617, 6.01], [6.392, 8.9, 7.809], [5.436, 4.038, 6.094], [2.011, 2.03, 12.162], [7.467, 7.988, 11.712], [9.126, 1.868, 10.702], [0.161, 3.307, 6.063], [8.515, 2.015, 5.89], [4.445, 1.835, 15.341], [1.677, 9.755, 12.444], [0.842, 0.814, 10.279], [2.828, 2.802, 9.736], [6.318, 1.854, 11.624], [6.07, 1.543, 9.213], [7.073, 1.446, 6.32], [10.377, 5.223, 7.815], [4.625, 1.343, 8.518], [3.629, 8.592, 6.174], [9.002, 5.113, 10.05], [6.535, 8.962, 6.17], [9.963, 1.967, 6.592], [4.356, 5.309, 8.434], [2.785, 6.812, 11.985], [9.2, 5.596, 5.495], [2.389, 3.35, 11.236], [3.256, 0.351, 10.515], [5.85, 7.794, 11.659], [9.438, 9.997, 9.315], [1.372, 5.433, 5.542], [4.016, 4.548, 5.423], [2.956, 5.472, 7.635], [5.168, 4.098, 7.709], [2.117, 0.875, 8.039], [8.091, 4.823, 16.497], [3.246, 7.139, 5.602], [9.157, 5.873, 8.668], [6.038, 10.275, 14.663], [4.138, 7.458, 22.577], [0.935, 1.825, 15.421], [0.64, 10.272, 22.532], [4.007, 2.805, 17.047], [1.217, 9.485, 16.269], [0.64, 3.653, 21.042], [4.14, 8.904, 21.055], [9.8, 1.155, 13.271], [5.892, 5.068, 20.561], [1.987, 5.577, 18.277], [7.561, 3.926, 18.924], [2.461, 3.972, 16.89], [4.139, 3.652, 21.044], [7.55, 2.49, 12.416], [9.489, 2.917, 17.314], [5.892, 10.318, 20.571], [0.639, 5.018, 22.517], [7.637, 10.272, 22.532], [7.642, 5.019, 22.517], [2.39, 5.066, 20.561], [7.025, 2.112, 15.007], [9.075, 0.246, 16.377], [10.446, 0.135, 15.058], [7.637, 2.214, 22.573], [5.928, 6.742, 17.088], [7.637, 7.459, 22.576], [4.484, 8.28, 15.478], [5.888, 6.314, 22.147], [7.796, 6.736, 16.35], [4.137, 2.212, 22.575], [0.64, 8.906, 21.058], [0.954, 2.503, 17.314], [7.54, 2.841, 16.762], [2.39, 2.538, 20.76], [9.39, 7.791, 20.766], [7.639, 8.905, 21.056], [9.388, 10.318, 20.576], [2.017, 9.984, 18.117], [5.888, 7.791, 20.764], [2.389, 10.319, 20.573], [9.388, 6.313, 22.147], [9.388, 1.071, 22.156], [2.389, 6.314, 22.147], [0.753, 3.866, 18.915], [9.428, 4.833, 18.321], [0.639, 2.214, 22.572], [5.806, 5.149, 18.451], [5.889, 1.067, 22.154], [0.326, 6.423, 19.017], [8.947, 0.286, 18.389], [0.272, 5.515, 16.758], [0.42, 0.935, 18.415], [7.293, 1.357, 18.146], [2.287, 7.084, 16.83], [3.753, 9.003, 18.462], [9.388, 2.539, 20.762], [4.143, 10.27, 22.529], [8.147, 6.454, 18.427], [4.14, 5.018, 22.518], [10.238, 8.748, 14.162], [2.802, 1.351, 17.709], [10.349, 6.84, 12.12], [8.832, 7.667, 13.347], [9.39, 5.066, 20.56], [5.887, 2.539, 20.761], [7.638, 3.653, 21.043], [2.39, 7.792, 20.765], [5.749, 3.834, 16.861], [0.491, 7.344, 15.884], [2.389, 1.069, 22.155], [9.414, 7.972, 16.834], [0.639, 7.458, 22.576], [3.973, 6.133, 18.485], [0.799, 2.648, 13.765], [7.076, 7.883, 14.607], [10.169, 5.078, 11.471], [1.415, 7.979, 11.819], [5.36, 6.235, 11.8], [1.565, 4.646, 8.912], [4.41, 3.566, 18.936], [9.247, 6.397, 14.712], [8.049, 9.081, 18.916], [7.625, 9.395, 10.165], [5.906, 1.185, 19.299], [4.158, 7.627, 17.21], [9.901, 3.673, 12.622], [9.495, 7.772, 18.761], [0.474, 8.988, 18.972]]}, "structure_after_r2SCAN": {"cell_angstrom": [10.5, 10.5, 28.0], "elements": "O Si Si O Si Si O O O O O O O O Si Si O Si O O Si O Si O O O O O O O O O Si Si Si Si O Si O O O O O O O O O Si Si Si O O Si O Si Si Si O O Si O Si O O O O O O O O Si O O O O Hf O Hf Hf O O Hf O O Hf O O O O O O O O O Hf O O O O Hf Hf O Hf Hf Hf O O Hf O Hf O O Hf Hf Hf O Hf O Hf Hf O Hf O O O O O O O O O O O O Hf O O Hf O O Hf Hf O O O Li O Ga Ga O Li O O O Li Li Ga O Ga O", "tags": "0011110101001001111010101000011110000011100111111000010001011110000010012121122121112112222211121212122112222122222112121111111221211112222112121111111111111111", "positions_angstrom": [[3.792, 8.636, 7.81], [7.759, 6.128, 6.077], [9.872, 1.072, 9.576], [4.932, 8.726, 12.738], [-0.02, 8.719, 9.046], [1.865, 0.49, 11.469], [2.529, 9.743, 5.881], [3.795, 5.368, 9.911], [0.84, 8.974, 7.684], [9.53, 7.444, 8.897], [9.82, 1.981, 8.212], [0.315, 0.647, 6.192], [1.069, 8.499, 10.154], [5.934, 2.507, 5.786], [5.158, 8.145, 8.551], [5.305, 8.886, 14.349], [5.063, 1.685, 12.66], [3.16, 1.295, 9.199], [1.181, 4.366, 10.768], [5.305, 6.587, 8.169], [9.026, 2.246, 12.235], [7.894, 6.068, 7.688], [3.758, 5.733, 11.526], [7.062, 10.428, 5.741], [5.921, 2.856, 10.219], [6.581, 5.103, 5.629], [7.075, 1.338, 7.939], [5.059, 8.904, 5.503], [7.426, 7.683, 5.668], [5.199, 8.388, 10.121], [3.436, 4.225, 12.084], [6.473, 0.598, 10.492], [5.295, 1.5, 14.328], [0.003, 4.905, 6.216], [1.467, 10.311, 6.966], [2.9, 5.617, 6.01], [6.392, 8.9, 7.809], [5.436, 4.038, 6.094], [1.967, 2.027, 12.152], [7.297, 8.076, 11.602], [8.992, 1.881, 10.616], [0.161, 3.307, 6.063], [8.515, 2.015, 5.89], [3.973, 1.964, 15.094], [1.617, 9.762, 12.45], [0.776, 0.837, 10.295], [2.818, 2.804, 9.739], [6.204, 1.924, 11.578], [6.064, 1.57, 9.197], [7.073, 1.446, 6.32], [10.377, 5.223, 7.815], [4.625, 1.343, 8.518], [3.629, 8.592, 6.174], [8.974, 5.11, 10.038], [6.535, 8.962, 6.17], [9.963, 1.967, 6.592], [4.356, 5.309, 8.434], [2.648, 6.791, 11.936], [9.2, 5.596, 5.495], [2.354, 3.344, 11.241], [3.193, 0.339, 10.504], [5.685, 7.872, 11.62], [9.4, 10.002, 9.274], [1.372, 5.433, 5.542], [4.016, 4.548, 5.423], [2.956, 5.472, 7.635], [5.168, 4.098, 7.709], [2.117, 0.875, 8.039], [7.638, 4.944, 16.308], [3.246, 7.139, 5.602], [9.157, 5.873, 8.668], [5.661, 10.439, 14.517], [3.652, 7.541, 22.368], [0.633, 1.861, 15.3], [0.155, 10.356, 22.323], [3.549, 2.908, 16.846], [0.899, 9.531, 16.199], [0.154, 3.736, 20.833], [3.655, 8.987, 20.846], [9.679, 1.08, 13.101], [5.407, 5.151, 20.351], [1.58, 5.647, 18.142], [7.1, 4.008, 18.699], [2.014, 4.07, 16.71], [3.654, 3.735, 20.835], [7.445, 2.47, 12.401], [9.068, 3.038, 17.074], [5.406, 10.4, 20.361], [0.154, 5.101, 22.308], [7.152, 10.355, 22.322], [7.156, 5.102, 22.308], [1.905, 5.149, 20.352], [6.589, 2.28, 14.864], [8.743, 0.296, 16.185], [10.202, 0.148, 14.984], [7.152, 2.297, 22.364], [5.488, 6.835, 16.886], [7.152, 7.542, 22.366], [4.141, 8.418, 15.308], [5.403, 6.397, 21.938], [7.366, 6.848, 16.183], [3.652, 2.295, 22.366], [0.154, 8.989, 20.848], [0.51, 2.603, 17.17], [7.096, 2.971, 16.638], [1.905, 2.621, 20.55], [8.904, 7.874, 20.556], [7.154, 8.988, 20.846], [8.903, 10.401, 20.366], [1.61, 10.126, 18.07], [5.403, 7.874, 20.555], [1.904, 10.402, 20.363], [8.903, 6.396, 21.938], [8.902, 1.154, 21.947], [1.904, 6.397, 21.938], [0.299, 3.968, 18.727], [8.987, 4.94, 18.126], [0.154, 2.297, 22.362], [5.346, 5.253, 18.258], [5.404, 1.15, 21.944], [-0.105, 6.54, 18.795], [8.531, 0.344, 18.2], [-0.139, 5.57, 16.582], [-0.007, 1.066, 18.293], [6.889, 1.424, 17.953], [1.94, 7.094, 16.616], [3.326, 9.083, 18.319], [8.903, 2.622, 20.552], [3.658, 10.353, 22.32], [7.694, 6.548, 18.24], [3.655, 5.101, 22.308], [10.043, 8.762, 14.021], [2.396, 1.444, 17.56], [10.234, 6.841, 12.103], [8.603, 7.727, 13.239], [8.905, 5.149, 20.35], [5.402, 2.622, 20.551], [7.153, 3.736, 20.833], [1.905, 7.875, 20.556], [5.285, 3.941, 16.673], [0.132, 7.382, 15.774], [1.904, 1.152, 21.945], [9.014, 8.047, 16.643], [0.154, 7.542, 22.367], [3.549, 6.256, 18.351], [0.692, 2.629, 13.675], [6.781, 8.065, 14.451], [10.119, 5.078, 11.484], [1.291, 7.995, 11.87], [5.256, 6.3, 11.806], [1.589, 4.692, 8.958], [3.918, 3.671, 18.727], [8.871, 6.436, 14.558], [7.582, 9.164, 18.689], [7.562, 9.462, 10.199], [5.465, 1.247, 19.087], [3.742, 7.732, 17.04], [9.807, 3.635, 12.564], [9.035, 7.871, 18.572], [-0.021, 9.118, 18.768]]}, "run_times": ["melt and quench of 2 cells with the learned potential PET-MAD, 64 runs (160 atoms): 3,092 to 6,317 s each on 4 vCPUs (AMD EPYC, Intel Xeon).", "r²SCAN relaxation, 128 runs (160 atoms): 94 to 675 s each on 16 vCPUs (AMD EPYC, Intel Xeon).", "HSE06 single point, 4 runs (160 atoms): 408 to 799 s each on 16 vCPUs (AMD EPYC, Intel Xeon)."]}